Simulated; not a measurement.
{"formula": "FePaTcO6", "space_group": "P-31c", "property": "relaxed structure and formation energy", "method": {"name": "r²SCAN+U (U = 2.5 eV on Fe)", "program": "dft", "known_error": "On oxides and halides with a U in our tests, it missed measured formation enthalpies by 0.03 eV per atom and volumes by 1% on average."}, "notes": ["A learned potential took the relaxation's first steps, and DFT finished it. No distortion of lower symmetry was looked for, except any that an order of spins or orbitals brings, so the crystal may be unstable against one.", "The values with spin–orbit coupling rest on a further run, with no atom moved and the spins started along c. All the others leave it out. With Pa to Cm we haven't tested the coupling's effect on the formation energy against measurement, and it can differ much between functionals and between programs.", "The hull is built from a list of measured and predicted phases of these elements, in the same method. Most of those were relaxed by a learned potential and then loosely by DFT, which in a few left the potential's cell as it was.", "The energies of the metals with a U, and of O₂, F₂ and Cl₂, each have a shift that is fitted to measured formation enthalpies.", "The density takes Tc's mass number as 98.", "Our list of phases has no other structure of this formula, so none was compared.", "Few compounds of Pa have been made, so a missing competing phase is likelier than usual.", "r²SCAN+U can choose the wrong magnetic order, or give one to a crystal that really has none."], "caution": "Some of these results are doubtful; see the notes after them.", "structure": {"cell": {"a": 5.349, "c": 8.702}, "sites": [["Fe", "2b", 0, 0, 0], ["Pa", "2c", "1/3", "2/3", 0.25], ["Tc", "2d", "2/3", "1/3", 0.25], ["O", "12i", 0.0251, 0.3419, 0.6261]], "relaxed_in": "r²SCAN+U (U = 2.5 eV on Fe)", "before_relaxation": {"source": "a calculated one from the Alexandria database", "space_group": "P-31c", "cell": {"a": 5.377, "c": 8.866}, "sites": [["Fe", "2b", 0, 0, 0], ["Pa", "2c", "1/3", "2/3", 0.25], ["Tc", "2d", "2/3", "1/3", 0.25], ["O", "12i", 0.0237, 0.3417, 0.6266]]}}, "values": {"formation_energy_eV_per_atom": -2.448, "energy_above_hull_meV_per_atom": 151, "band_gap_eV": 1.22, "gap_is_direct": false, "least_direct_gap_eV": 1.42, "density_g_per_cm3": 7.4, "volume_Å3_per_atom": 11.98, "magnetic_order": "ferrimagnetic", "kind_of_order_is_decided_in_this_method": true, "net_moment_μB_per_formula_unit": 2.0, "formation_energy_with_spin_orbit_eV_per_atom": -2.46, "band_gap_with_spin_orbit_eV": 1.22, "dimensions_of_bonding": 3, "is_polar": false, "nearest_neighbours_Å": {"Tc–O": 2.01, "Fe–O": 2.08, "Pa–O": 2.18}, "neighbours": {"Fe": "6 O at 2.08 Å [FeO₆ octahedron, angles 85 to 95°]", "Pa": "6 O at 2.18 Å [PaO₆ octahedron, angles 81 to 98°]", "Tc": "6 O at 2.01 Å [TcO₆ octahedron, angles 83 to 94°]", "O": "1 Tc at 2.01 Å, 1 Fe at 2.08 Å and 1 Pa at 2.18 Å"}, "shortest_distances_of_other_pairs_Å": {"Pa–Tc": 3.09, "Fe–Pa": 3.78, "Fe–Tc": 3.78}, "lowest_mixture_of_other_formulas": [{"formula": "Pa2O5", "space_group": "R-3m", "share_of_atoms": 0.389, "formation_energy_eV_per_atom": -3.954, "structure_is_from": "our own calculations"}, {"formula": "TcO2", "space_group": "P2_1/c", "share_of_atoms": 0.333, "formation_energy_eV_per_atom": -1.766, "structure_is_from": "the Materials Project"}, {"formula": "Fe2O3", "space_group": "R-3c", "share_of_atoms": 0.278, "formation_energy_eV_per_atom": -1.703, "structure_is_from": "the Materials Project"}], "energy_above_that_mixture_meV_per_atom": 151}, "notes_on_the_results": {"notes": ["Through its 6 O, Fe shares corners with 6 Pa and 6 Tc. Through its 6 O, Pa shares edges with 3 Tc, and corners with 6 Fe. Through its 6 O, Tc shares edges with 3 Pa, and corners with 6 Fe.", "The formation energy is relative to Fe's fitted energy, tetragonal Pa, hcp Tc and O₂'s fitted energy.", "Technetium and protactinium have no stable isotopes, so this crystal is radioactive.", "Occupations of the d shells' natural orbitals, out of 1 for each spin, with U = 2.5 eV on Fe: Fe, majority 1.00 × 3, 0.99 × 2 and minority 0.26 × 2, 0.11, 0.08 × 2.", "The band gap runs from the top of the valence bands at a point near k = (0.56, −0.28, 0.26) in the minority spin to the bottom of the conduction bands at a point near k = (0.33, 0.33, 0.37) in the other. At their nearest, the two edges' k-points lie 0.29 Å⁻¹ apart. The least direct gap within one spin lies at a point near k = (0.55, −0.27, 0.26). Here k is in the reciprocal axes of the conventional cell.", "The crystal has moments on Tc, which has no U, and in our tests on such compounds the gap in r²SCAN+U was typically a third of HSE06's."]}, "run_times": {"relaxation_and_ground_state": ["The learned potential PET-OMat, first guess at the structure, which DFT may not use (18 atoms): 8 s on 4 vCPUs (Intel Xeon).", "r²SCAN+U single point, 6 runs (18 atoms): from 25 s (144 k-points, light settings) to 52 s (144 k-points, spin-polarised, light settings) on 4 vCPUs (Intel Xeon), summing to 4.0 min.", "r²SCAN+U single point, 8 runs (spin-polarised): from 8 s (18 atoms, 144 k-points, light settings) to 42 s (36 atoms, 72 k-points, light settings) on 16 vCPUs, summing to 3.0 min.", "r²SCAN+U relaxation, 2 runs (18 atoms, spin-polarised): 62 s (48 k-points, 5 steps) and 77 s (144 k-points, 6 steps) on 16 vCPUs (Intel Xeon).", "r²SCAN+U single point with band energies, 3 runs (18 atoms, 245 k-points, spin-polarised): from 14 s (bands at 33 k-points) to 30 s (bands at 28 k-points) on 16 vCPUs, summing to 62 s.", "r²SCAN+U single point with band energies (18 atoms, 48 k-points, bands at 15 k-points, spin-polarised): 43 s on 4 vCPUs (Intel Xeon).", "r²SCAN+U+SOC single point with band energies (18 atoms, 48 k-points, bands at 15 k-points): 87 s on 16 vCPUs (Intel Xeon).", "Together these used 2.4 vCPU-hours."]}}